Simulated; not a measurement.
{"property": "adsorption energy", "adsorbate": "GaCl", "adsorbate_name": "gallium monochloride", "adsorbate_formula": "ClGa", "surface": "α-cristobalite SiO₂(101) with 4.9 single silanols per nm²", "series": ["Adsorption of GaCl on the metals, nitrides and oxides that meet in selective deposition, changing the surface"], "definition": "The energy of the slab with one adsorbate, less those of the relaxed clean slab and the free adsorbate, so that a negative one means binding. It has no zero-point, thermal or spin–orbit term.", "method": "Plane-wave PAW DFT, with a dipole correction and Gaussian smearing of 0.01 eV, extrapolated to none. r²SCAN+rVV10 relaxed the slabs at a cutoff of 570 eV with the Γ point. rev-vdW-DF2, RPBE-D3, HSE06-D3 and ωB97M-V are self-consistent single points on those structures, at 510 eV (570 for ωB97M-V). D3 is the dftd3 library's, with zero damping for RPBE and Becke–Johnson damping for HSE06. The free adsorbate is in a box, at Γ. The DFT code's cutoffs are the middle of a smooth edge, and its single points have its search for lower electronic states. The slab's runs have no spin, and that with the adsorbate was tested for a magnetic state.", "slab": "The slab was cut from the bulk crystal, with two sheets of tetrahedra. Its lowest layers are held at the bulk's places, and their cut bonds are capped with H. Its top was annealed with the learned potential PET-MAD-S 1.6, and r²SCAN+rVV10 then chose among several forms. Its cell has 64 O, 32 Si and 16 H, and one adsorbate on one side, which is 0.61 per nm².", "search": "The learned potential PET-MAD with D3 proposed poses from 80 starts and 24 further moves. DFT took a few steps in 10 trials, and went on to relax 3. The search was for the whole molecule, and didn't look for its reactions, whose products may lie much lower. Starts were put in contact, so a barrier may lie between the gas and a structure here.", "known_errors": "Against 14 measured energies of small molecules on hydroxylated silica, r²SCAN+rVV10 failed our check. It missed them by 0.51 eV on average (95% of their mean), mostly binding too strongly, and changes between like cases by 0.30 eV (326%). The other methods' errors in the energies were 83% in rev-vdW-DF2, 78% in RPBE-D3, 101% in HSE06-D3 and 93% in ωB97M-V. All but one of those cases set a powder against the best site of a small patch of glass, which has deep hollows and strained Si. They leave out additions across a Si–O bond, by a rule made after the first results. On quartz, the one crystal, r²SCAN+rVV10's error was 5%. None of those adsorbates had Cl or Ga. In 76 adsorptions of molecules on silicon and, less often, its oxide and nitride, mostly weak ones, the mean differences from our values corrected to CCSD(T) were 8% (0.05 eV) for r²SCAN+rVV10, 10% for rev-vdW-DF2, 12% for ωB97M-V, 15% for RPBE-D3 and 17% for HSE06-D3. In 70 random cases, two searches that were at least as thorough as this one differed by over 0.05 eV in five (by up to 1.2 eV, or about 50%), and in a sixth only one of them found a minimum with the molecule whole. So a lower structure is missed in a few per cent or more. In 25 cases, 1.3 to 2 times the area moved the energy by 0.02 eV on average (1%), and 0.19 at most. In 27 cases on nine crystalline faces, a slab half as thick again moved it by 0.01 eV on average (1%) and 0.08 at most, but on rutile TiO₂(110) the thickness moved it by up to 0.3 eV (12%).", "adsorption_energy_eV": {"r²SCAN+rVV10": -0.7, "rev-vdW-DF2": -0.61, "RPBE-D3": -0.58, "HSE06-D3": -0.76, "ωB97M-V": -0.65}, "agreement": "The 5 functionals agree on the sign. They span 0.18 eV, or 26% of r²SCAN+rVV10's value.", "in_r²SCAN+rVV10": {"geometry": {"about": "A bond here is a distance within 0.4 Å of the sum of two covalent radii, or 0.3 Å with H, and a partial one within about 0.7 Å.", "binding": "Its Ga is near enough to the surface's O for a long or partial bond. It accepts 1 hydrogen bond.", "bonds_to_the_surface": {"adsorbate Ga to surface O (which had bonds to 1 H and 1 Si)": {"ang": [2.51], "bond_index_ICOBI": [0.2]}}, "hydrogen_bonds_ang": [{"surface O–H···Cl": 2.05}], "height_of_its_lowest_Ga_over_the_outermost_O_ang": 1.61, "its_most_changed_bonds_free_and_adsorbed_ang": {"Ga–Cl": [[2.202, 2.349]]}, "largest_move_in_the_slab_but_for_H_ang": {"O": 0.27}, "shortest_distance_to_its_periodic_images_ang": 10.52}, "parts_of_the_energy_eV": {"straining_the_slab": 0.32, "straining_the_adsorbate": 0.09, "joining_the_two_in_those_shapes": -1.11}, "rVV10's_term_within_the_whole_eV": -0.16, "bader_charges_e": {"net_on_the_adsorbate's_atoms": 0.03, "at_its_closest_bonds_before_and_after": {"adsorbate Ga": [0.64, 0.73], "surface O (which had bonds to 1 H and 1 Si)": [-1.45, -1.46]}}, "dipole_of_the_free_adsorbate_debye": 2.26, "shift_of_the_vacuum_level_on_adsorption_eV": 0.29, "vibrations": {"about": "Harmonic and unscaled. The slab is fixed. Modes against the surface are rough, and those under 100 cm⁻¹ aren't listed.", "free_per_cm": [363], "adsorbed_per_cm": [273, 134], "change_of_zero_point_energy_on_adsorption_eV": 0.02}, "other_relaxed_structures": [{"binding": "Its Ga is near enough to the surface's O for a long or partial bond. It accepts 2 hydrogen bonds.", "closest_bonds": ["adsorbate Ga to surface O (which had bonds to 1 H and 1 Si), 2.44 Å"], "energy_from_the_same_zero_eV": -0.68}], "structure": {"about": "In Å, from the slab's nearest atom, with z along the outward normal.", "cell_ang": [[12.857, 0.0, 0.0], [-2.052, 12.692, 0.0], [0.0, 0.0, 25.0]], "adsorbate": ["Ga 1.48 -3.50 0.99", "Cl 1.17 -1.18 1.20"], "nearest_atoms_of_the_slab": ["H 0.00 0.00 0.00", "O 3.31 -3.00 -0.65", "O -0.23 -3.20 -0.88", "H -0.45 -2.28 -0.69", "H 3.61 -3.92 -0.70", "O -0.66 0.41 -0.60", "O 2.15 -1.32 -2.35", "Si -0.40 -3.77 -2.40", "Si 3.50 -2.16 -2.05", "O 0.47 -5.12 -2.47"]}}, "orbital_levels_from_the_vacuum_eV": {"about": "A thin slab's edges differ from a thick crystal's, and may be those of either face. An empty level within 1.2 eV of the vacuum is left out.", "r²SCAN+rVV10": {"clean_slab_over_the_whole_zone": {"highest_filled": -8.31, "lowest_empty": -1.59}, "free_adsorbate": {"highest_filled": -6.84, "lowest_empty": -2.2}, "with_the_adsorbate_on_the_mesh": {"highest_filled": -6.5, "lowest_empty": -1.83, "shares_of_those_on_the_adsorbate": [0.87, 0.06]}}, "HSE06": {"clean_slab_over_the_whole_zone": {"highest_filled": -9.17, "lowest_empty": -1.4}, "free_adsorbate": {"highest_filled": -7.19, "lowest_empty": -2.05}, "with_the_adsorbate_on_the_mesh": {"highest_filled": -6.82, "lowest_empty": -1.58, "shares_of_those_on_the_adsorbate": [0.87, 0.05]}}}, "runs_below": "They are those on the slab with its adsorbate, and any that ran out of memory. The references' had like inputs, and are left out with their warnings. The first steps were stopped after six on purpose, which the DFT code can call a failure.", "run_times": ["search for poses with the learned potential PET-MAD-S 1.6.0 and D3 (114 atoms): 1,167 s on 16 vCPUs (AMD EPYC).", "r²SCAN+rVV10 first steps from several poses in the DFT code, 3 runs (114 atoms): 187 to 238 s each on 8 vCPUs (AMD EPYC, Intel Xeon).", "r²SCAN+rVV10 relaxation, 3 runs (114 atoms): 36 to 59 s each on 8 vCPUs (AMD EPYC).", "r²SCAN+rVV10 forces at displaced structures, for vibrations, in the DFT code (114 atoms): 295 s on 8 vCPUs (AMD EPYC).", "r²SCAN+rVV10 single point, 2 runs (114 atoms): 92 to 150 s each on 8 vCPUs (AMD EPYC).", "rev-vdW-DF2 and RPBE single points (114 atoms): 87 s on 8 vCPUs (Intel Xeon).", "HSE06 single point (114 atoms): 17 s on one H200.", "ωB97M-V single point (114 atoms): 21 s on one H200."]}